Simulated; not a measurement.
{"material": "amorphous Ba₀.₆Hf₀.₄O₁.₄ on 4H-SiC", "family": "amorphous insulators on GaN and silicon carbide", "design": {"channel": "4H-SiC", "host": "Ba", "guest": "Hf", "share": 0.4, "nitrogen": 0}, "what": "one periodic stack of amorphous Ba₀.₆Hf₀.₄O₁.₄ and 4H-SiC(0001), with two interfaces", "formula": "Ba21Hf14C120H24O61Si120", "method": "Quenched from the melt with the learned potential PET-MAD, and partly relaxed in r²SCAN with the channel's inner planes held. The barriers use this stack's line-up, HSE06 edges for the channel, and dielectric-dependent PBE0 edges for the vibrating glass. The channel is two mirrored halves, whose backs are capped with hydrogen and face each other across a gap.", "check_against_measurements": {"summary": "Barriers for holes were compared with 18 photoemission values from three groups, mostly of simple oxides on GaN. A change of insulator within one group's values was 0.63 eV off, against 1.03 eV for predicting no change, but among the metal oxides alone it was hardly better than predicting no change. Barriers for electrons failed the same check (1.6 eV off, no better than no change), and oxynitrides, the interface's own dipole and the other properties are unchecked.", "properties": {"barrier for holes": {"bar": "missed, with an error in a change of 0.63 eV, where 0.5 was allowed and predicting no change gives 1.03", "least_change_taken_as_resolved": "0.65 eV"}}, "failed": {"barrier for electrons": "an error in a change of 1.63 eV, against a bar of 0.50 and 1.60 for predicting no change"}}, "known_limit": "Against 12 measured cases on GaN and SiC, ten of this method's conduction edges were within about 0.8 eV, as often high as low. MgO's was about 3 eV too low, and that of an oxide of Al and Ti 1.5 eV too high. So a change in the barrier for electrons between insulators was no better than predicting none.", "caveats": ["By our own rule, a cell is partly crystallised if its cations' strongest Bragg peak is over half a perfect crystal's. Glassy ones have 0.15 to 0.4 of it, and some lie between.", "The hybrid's gaps of these glasses can miss those of real films by about 2 eV either way. Silica's is 9.9 eV against a measured 8.9 (Afanas'ev and Stesmans, 2000), and MgO's barriers on GaN are 2.3 eV for holes and 0.1 for electrons, against a measured 1.2 and 2.8 (Supardan and colleagues, 2019)."], "quench_ps": 13.8, "partly_crystallised": false, "strongest_bragg_peak_of_the_cations": 0.355, "barriers_ev": {"electrons": 0.364, "holes": 1.734}, "r2scan_gap_at_one_k_point_ev": 1.707, "largest_force_left_ev_angstrom": 0.087, "structure_from_learned_potential": {"lattice_angstrom": [[9.228, 5.328, 0.0], [-9.228, 5.328, 0.0], [0.0, 0.0, 48.285]], "sites_fractional": [["Si", 0.9993, 0.4958, 0.5702], ["Si", 0.1711, 0.8347, 0.5683], ["Si", 0.9998, 0.0007, 0.5593], ["Si", 0.1586, 0.3298, 0.5688], ["Si", 0.3335, 0.6646, 0.5585], ["Si", 0.3334, 0.164, 0.5699], ["Si", 0.5013, 0.5012, 0.5704], ["Si", 0.6672, 0.8303, 0.5701], ["Si", 0.4977, 0.9973, 0.5695], ["Si", 0.6651, 0.3366, 0.5701], ["Si", 0.8359, 0.6708, 0.5693], ["Si", 0.8282, 0.1694, 0.5686], ["C", 0.1652, 0.6645, 0.5547], ["C", 0.3342, 1.0, 0.5549], ["C", 0.1678, 0.1684, 0.5548], ["C", 0.3303, 0.4951, 0.5552], ["C", 0.5027, 0.8325, 0.5548], ["C", 0.4972, 0.3334, 0.5558], ["C", 0.667, 0.6669, 0.5556], ["C", 0.8307, 0.9998, 0.5556], ["C", 0.6624, 0.1661, 0.5553], ["C", 0.836, 0.5025, 0.5562], ["C", 0.0031, 0.8347, 0.5541], ["C", 0.9969, 0.3318, 0.5545], ["Si", 0.1651, 0.666, 0.5149], ["Si", 0.3344, 0.0011, 0.516], ["Si", 0.168, 0.1678, 0.515], ["Si", 0.3329, 0.498, 0.5151], ["Si", 0.5015, 0.8342, 0.515], ["Si", 0.5003, 0.3333, 0.5166], ["Si", 0.6665, 0.6659, 0.5164], ["Si", 0.8318, 0.9998, 0.5152], ["Si", 0.6655, 0.1676, 0.5163], ["Si", 0.8331, 0.4996, 0.5167], ["Si", 0.0006, 0.8329, 0.5148], ["Si", 0.9987, 0.3333, 0.5158], ["C", 0.1667, 0.5, 0.5025], ["C", 0.3333, 0.8333, 0.5025], ["C", 0.1667, 1.0, 0.5025], ["C", 0.3333, 0.3333, 0.5025], ["C", 0.5, 0.6667, 0.5025], ["C", 0.5, 0.1667, 0.5025], ["C", 0.6667, 0.5, 0.5025], ["C", 0.8333, 0.8333, 0.5025], ["C", 0.6667, 1.0, 0.5025], ["C", 0.8333, 0.3333, 0.5025], ["C", 0.0, 0.6667, 0.5025], ["C", 0.0, 0.1667, 0.5025], ["Si", 0.1667, 0.5, 0.4633], ["Si", 0.3333, 0.8333, 0.4633], ["Si", 0.1667, 1.0, 0.4633], ["Si", 0.3333, 0.3333, 0.4633], ["Si", 0.5, 0.6667, 0.4633], ["Si", 0.5, 0.1667, 0.4633], ["Si", 0.6667, 0.5, 0.4633], ["Si", 0.8333, 0.8333, 0.4633], ["Si", 0.6667, 1.0, 0.4633], ["Si", 0.8333, 0.3333, 0.4633], ["Si", 0.0, 0.6667, 0.4633], ["Si", 0.0, 0.1667, 0.4633], ["C", 0.1667, 0.6667, 0.4502], ["C", 0.3333, 0.0, 0.4502], ["C", 0.1667, 0.1667, 0.4502], ["C", 0.3333, 0.5, 0.4502], ["C", 0.5, 0.8333, 0.4502], ["C", 0.5, 0.3333, 0.4502], ["C", 0.6667, 0.6667, 0.4502], ["C", 0.8333, 0.0, 0.4502], ["C", 0.6667, 0.1667, 0.4502], ["C", 0.8333, 0.5, 0.4502], ["C", 0.0, 0.8333, 0.4502], ["C", 0.0, 0.3333, 0.4502], ["Si", 0.1667, 0.6667, 0.4111], ["Si", 0.3333, 0.0, 0.4111], ["Si", 0.1667, 0.1667, 0.4111], ["Si", 0.3333, 0.5, 0.4111], ["Si", 0.5, 0.8333, 0.4111], ["Si", 0.5, 0.3333, 0.4111], ["Si", 0.6667, 0.6667, 0.4111], ["Si", 0.8333, 0.0, 0.4111], ["Si", 0.6667, 0.1667, 0.4111], ["Si", 0.8333, 0.5, 0.4111], ["Si", 0.0, 0.8333, 0.4111], ["Si", 0.0, 0.3333, 0.4111], ["C", 1.0, 0.5, 0.3982], ["C", 0.1667, 0.8333, 0.3982], ["C", 0.0, 0.0, 0.3982], ["C", 0.1667, 0.3333, 0.3982], ["C", 0.3333, 0.6667, 0.3982], ["C", 0.3333, 0.1667, 0.3982], ["C", 0.5, 0.5, 0.3982], ["C", 0.6667, 0.8333, 0.3982], ["C", 0.5, 1.0, 0.3982], ["C", 0.6667, 0.3333, 0.3982], ["C", 0.8333, 0.6667, 0.3982], ["C", 0.8333, 0.1667, 0.3982], ["Si", 1.0, 0.5, 0.359], ["Si", 0.1667, 0.8333, 0.359], ["Si", 0.0, 0.0, 0.359], ["Si", 0.1667, 0.3333, 0.359], ["Si", 0.3333, 0.6667, 0.359], ["Si", 0.3333, 0.1667, 0.359], ["Si", 0.5, 0.5, 0.359], ["Si", 0.6667, 0.8333, 0.359], ["Si", 0.5, 1.0, 0.359], ["Si", 0.6667, 0.3333, 0.359], ["Si", 0.8333, 0.6667, 0.359], ["Si", 0.8333, 0.1667, 0.359], ["C", 0.1667, 0.6667, 0.3459], ["C", 0.3333, 0.0, 0.3459], ["C", 0.1667, 0.1667, 0.3459], ["C", 0.3333, 0.5, 0.3459], ["C", 0.5, 0.8333, 0.3459], ["C", 0.5, 0.3333, 0.3459], ["C", 0.6667, 0.6667, 0.3459], ["C", 0.8333, 0.0, 0.3459], ["C", 0.6667, 0.1667, 0.3459], ["C", 0.8333, 0.5, 0.3459], ["C", 0.0, 0.8333, 0.3459], ["C", 0.0, 0.3333, 0.3459], ["H", 0.1667, 0.6667, 0.3237], ["H", 0.3333, 0.0, 0.3237], ["H", 0.1667, 0.1667, 0.3237], ["H", 0.3333, 0.5, 0.3237], ["H", 0.5, 0.8333, 0.3237], ["H", 0.5, 0.3333, 0.3237], ["H", 0.6667, 0.6667, 0.3237], ["H", 0.8333, 0.0, 0.3237], ["H", 0.6667, 0.1667, 0.3237], ["H", 0.8333, 0.5, 0.3237], ["H", 0.0, 0.8333, 0.3237], ["H", 0.0, 0.3333, 0.3237], ["Si", 0.9967, 0.5012, 0.9994], ["Si", 0.166, 0.8302, 0.9977], ["Si", 0.0001, 0.003, 0.9993], ["Si", 0.1669, 0.3408, 0.998], ["Si", 0.3367, 0.6728, 0.999], ["Si", 0.3314, 0.1691, 0.9968], ["Si", 0.4985, 0.5041, 0.9994], ["Si", 0.6712, 0.8381, 0.0002], ["Si", 0.4994, 0.0001, 0.0114], ["Si", 0.6627, 0.3328, 0.0], ["Si", 0.8319, 0.6686, 0.9998], ["Si", 0.8337, 0.1666, 0.9993], ["C", 0.1661, 0.6669, 0.0124], ["C", 0.3314, 0.0008, 0.0122], ["C", 0.1676, 0.1705, 0.0116], ["C", 0.3338, 0.5046, 0.0128], ["C", 0.504, 0.8351, 0.0143], ["C", 0.4972, 0.3339, 0.0119], ["C", 0.6669, 0.6696, 0.013], ["C", 0.8345, 0.0027, 0.0135], ["C", 0.6677, 0.1692, 0.0135], ["C", 0.8296, 0.5001, 0.0129], ["C", 0.0013, 0.8346, 0.0119], ["C", 0.9974, 0.3346, 0.0123], ["Si", 0.1659, 0.666, 0.0515], ["Si", 0.331, 0.0001, 0.0526], ["Si", 0.1672, 0.1681, 0.0511], ["Si", 0.3328, 0.5003, 0.0516], ["Si", 0.5007, 0.832, 0.0534], ["Si", 0.4989, 0.3339, 0.0515], ["Si", 0.667, 0.6671, 0.052], ["Si", 0.8344, 0.0006, 0.0521], ["Si", 0.6686, 0.1687, 0.0533], ["Si", 0.8327, 0.5005, 0.052], ["Si", 0.0001, 0.8331, 0.0514], ["Si", 0.0003, 0.3336, 0.0515], ["C", 0.1667, 0.5, 0.0651], ["C", 0.3333, 0.8333, 0.0651], ["C", 0.1667, 1.0, 0.0651], ["C", 0.3333, 0.3333, 0.0651], ["C", 0.5, 0.6667, 0.0651], ["C", 0.5, 0.1667, 0.0651], ["C", 0.6667, 0.5, 0.0651], ["C", 0.8333, 0.8333, 0.0651], ["C", 0.6667, 1.0, 0.0651], ["C", 0.8333, 0.3333, 0.0651], ["C", 0.0, 0.6667, 0.0651], ["C", 0.0, 0.1667, 0.0651], ["Si", 0.1667, 0.5, 0.1043], ["Si", 0.3333, 0.8333, 0.1043], ["Si", 0.1667, 1.0, 0.1043], ["Si", 0.3333, 0.3333, 0.1043], ["Si", 0.5, 0.6667, 0.1043], ["Si", 0.5, 0.1667, 0.1043], ["Si", 0.6667, 0.5, 0.1043], ["Si", 0.8333, 0.8333, 0.1043], ["Si", 0.6667, 1.0, 0.1043], ["Si", 0.8333, 0.3333, 0.1043], ["Si", 0.0, 0.6667, 0.1043], ["Si", 0.0, 0.1667, 0.1043], ["C", 0.1667, 0.6667, 0.1174], ["C", 0.3333, 0.0, 0.1174], ["C", 0.1667, 0.1667, 0.1174], ["C", 0.3333, 0.5, 0.1174], ["C", 0.5, 0.8333, 0.1174], ["C", 0.5, 0.3333, 0.1174], ["C", 0.6667, 0.6667, 0.1174], ["C", 0.8333, 0.0, 0.1174], ["C", 0.6667, 0.1667, 0.1174], ["C", 0.8333, 0.5, 0.1174], ["C", 0.0, 0.8333, 0.1174], ["C", 0.0, 0.3333, 0.1174], ["Si", 0.1667, 0.6667, 0.1564], ["Si", 0.3333, 0.0, 0.1564], ["Si", 0.1667, 0.1667, 0.1564], ["Si", 0.3333, 0.5, 0.1564], ["Si", 0.5, 0.8333, 0.1564], ["Si", 0.5, 0.3333, 0.1564], ["Si", 0.6667, 0.6667, 0.1564], ["Si", 0.8333, 0.0, 0.1564], ["Si", 0.6667, 0.1667, 0.1564], ["Si", 0.8333, 0.5, 0.1564], ["Si", 0.0, 0.8333, 0.1564], ["Si", 0.0, 0.3333, 0.1564], ["C", 1.0, 0.5, 0.1694], ["C", 0.1667, 0.8333, 0.1694], ["C", 0.0, 0.0, 0.1694], ["C", 0.1667, 0.3333, 0.1694], ["C", 0.3333, 0.6667, 0.1694], ["C", 0.3333, 0.1667, 0.1694], ["C", 0.5, 0.5, 0.1694], ["C", 0.6667, 0.8333, 0.1694], ["C", 0.5, 1.0, 0.1694], ["C", 0.6667, 0.3333, 0.1694], ["C", 0.8333, 0.6667, 0.1694], ["C", 0.8333, 0.1667, 0.1694], ["Si", 1.0, 0.5, 0.2086], ["Si", 0.1667, 0.8333, 0.2086], ["Si", 0.0, 0.0, 0.2086], ["Si", 0.1667, 0.3333, 0.2086], ["Si", 0.3333, 0.6667, 0.2086], ["Si", 0.3333, 0.1667, 0.2086], ["Si", 0.5, 0.5, 0.2086], ["Si", 0.6667, 0.8333, 0.2086], ["Si", 0.5, 1.0, 0.2086], ["Si", 0.6667, 0.3333, 0.2086], ["Si", 0.8333, 0.6667, 0.2086], ["Si", 0.8333, 0.1667, 0.2086], ["C", 0.1667, 0.6667, 0.2216], ["C", 0.3333, 0.0, 0.2216], ["C", 0.1667, 0.1667, 0.2216], ["C", 0.3333, 0.5, 0.2216], ["C", 0.5, 0.8333, 0.2216], ["C", 0.5, 0.3333, 0.2216], ["C", 0.6667, 0.6667, 0.2216], ["C", 0.8333, 0.0, 0.2216], ["C", 0.6667, 0.1667, 0.2216], ["C", 0.8333, 0.5, 0.2216], ["C", 0.0, 0.8333, 0.2216], ["C", 0.0, 0.3333, 0.2216], ["H", 0.1667, 0.6667, 0.2438], ["H", 0.3333, 0.0, 0.2438], ["H", 0.1667, 0.1667, 0.2438], ["H", 0.3333, 0.5, 0.2438], ["H", 0.5, 0.8333, 0.2438], ["H", 0.5, 0.3333, 0.2438], ["H", 0.6667, 0.6667, 0.2438], ["H", 0.8333, 0.0, 0.2438], ["H", 0.6667, 0.1667, 0.2438], ["H", 0.8333, 0.5, 0.2438], ["H", 0.0, 0.8333, 0.2438], ["H", 0.0, 0.3333, 0.2438], ["O", 0.3847, 0.7324, 0.8572], ["Ba", 0.0873, 0.9202, 0.9256], ["O", 0.9923, 0.8136, 0.8458], ["O", 0.1511, 0.4181, 0.6589], ["O", 0.81, 0.8122, 0.6607], ["O", 0.1941, 0.4566, 0.7597], ["O", 0.9298, 0.0971, 0.6438], ["Hf", 0.9451, 0.4005, 0.8114], ["Ba", 0.1935, 0.6125, 0.9285], ["O", 0.5085, 0.7536, 0.6627], ["O", 0.6872, 0.0239, 0.913], ["Ba", 0.4879, 0.023, 0.9474], ["O", 0.8215, 0.3899, 0.8414], ["O", 0.4993, 0.6871, 0.9117], ["O", 0.1932, 0.2129, 0.7303], ["Hf", 0.2354, 0.5114, 0.8477], ["Hf", 0.8488, 0.0253, 0.9374], ["O", 0.8518, 0.3474, 0.6544], ["Ba", 0.5708, 0.1534, 0.6395], ["Hf", 0.7155, 0.9024, 0.644], ["O", 0.6616, 0.5172, 0.9194], ["Hf", 0.9769, 0.303, 0.6308], ["O", 0.3816, 0.9024, 0.9016], ["O", 0.8928, 0.2126, 0.7882], ["Ba", 0.3892, 0.5471, 0.6999], ["Ba", 0.3336, 0.3357, 0.6379], ["O", 0.0556, 0.3197, 0.8371], ["Ba", 0.7077, 0.9264, 0.7627], ["O", 0.4743, 0.3608, 0.6923], ["Ba", 0.0624, 0.9355, 0.63], ["Hf", 0.189, 0.0505, 0.764], ["O", 0.8161, 0.8336, 0.92], ["O", 0.8233, 0.1745, 0.6017], ["O", 0.8704, 0.4708, 0.7797], ["O", 0.1933, 0.4562, 0.8865], ["O", 0.1475, 0.3196, 0.6021], ["Hf", 0.194, 0.8554, 0.6909], ["O", 0.6635, 0.3165, 0.966], ["Ba", 0.9605, 0.0448, 0.6964], ["O", 0.0175, 0.4886, 0.6035], ["O", 0.6687, 0.913, 0.855], ["Ba", 0.2964, 0.3327, 0.9269], ["O", 0.9876, 0.002, 0.9659], ["Ba", 0.9621, 0.0468, 0.8257], ["Hf", 0.8036, 0.4867, 0.9431], ["O", 0.4757, 0.069, 0.7088], ["O", 0.4826, 0.8482, 0.7972], ["O", 0.3334, 0.1587, 0.9634], ["Hf", 0.0531, 0.2467, 0.7586], ["O", 0.1799, 0.932, 0.7298], ["O", 0.0163, 0.1369, 0.9138], ["O", 0.1316, 0.59, 0.8225], ["O", 0.3648, 0.7104, 0.967], ["Hf", 0.5328, 0.8572, 0.8892], ["O", 0.3514, 0.9, 0.6631], ["O", 0.6877, 0.0256, 0.674], ["O", 0.4119, 0.2016, 0.7547], ["O", 0.4147, 0.5395, 0.8278], ["O", 0.8209, 0.6598, 0.9652], ["O", 0.183, 0.2065, 0.7896], ["O", 0.979, 0.506, 0.9659], ["Ba", 0.7766, 0.5524, 0.6423], ["O", 0.4912, 0.5114, 0.6032], ["O", 0.0206, 0.7082, 0.6734], ["O", 0.5048, 0.5162, 0.9659], ["O", 0.1826, 0.9067, 0.7903], ["Ba", 0.2468, 0.8656, 0.8396], ["O", 0.216, 0.0619, 0.6797], ["Hf", 0.3591, 0.1768, 0.7111], ["Ba", 0.911, 0.7177, 0.7944], ["O", 0.9723, 0.9946, 0.7625], ["O", 0.8143, 0.1507, 0.966], ["Ba", 0.9045, 0.2738, 0.8837], ["Ba", 0.2947, 0.7038, 0.6266], ["Hf", 0.5453, 0.7657, 0.8258], ["O", 0.1782, 0.8369, 0.9644], ["O", 0.6628, 0.3471, 0.6031], ["Ba", 0.7991, 0.5892, 0.8696], ["O", 0.1695, 0.3596, 0.9652], ["O", 0.2591, 0.7208, 0.7072], ["O", 0.3138, 0.1513, 0.6031], ["O", 0.9113, 0.5005, 0.9092], ["Ba", 0.6952, 0.2521, 0.751], ["Hf", 0.4994, 0.8981, 0.6919], ["Ba", 0.4072, 0.4273, 0.7796], ["O", 0.6759, 0.8424, 0.9662], ["Ba", 0.2683, 0.7391, 0.7612], ["O", 0.1681, 0.8208, 0.601], ["Ba", 0.0062, 0.464, 0.6947], ["Hf", 0.6374, 0.6742, 0.9377], ["O", 0.4892, 0.9716, 0.6022], ["O", 0.9058, 0.2173, 0.7297], ["O", 0.5342, 0.803, 0.7249], ["O", 0.856, 0.7041, 0.6016], ["O", 0.7047, 0.7667, 0.804], ["O", 0.6722, 0.843, 0.6034]]}, "structure_after_r2scan": {"lattice_angstrom": [[9.228, 5.328, 0.0], [-9.228, 5.328, 0.0], [0.0, 0.0, 48.285]], "sites_fractional": [["Si", 0.9998, 0.4944, 0.5703], ["Si", 0.1718, 0.8327, 0.568], ["Si", 0.9993, 0.9998, 0.5596], ["Si", 0.1604, 0.3297, 0.5683], ["Si", 0.3335, 0.6641, 0.5585], ["Si", 0.3327, 0.1624, 0.5694], ["Si", 0.501, 0.5017, 0.5697], ["Si", 0.667, 0.8293, 0.5697], ["Si", 0.4973, 0.9965, 0.5691], ["Si", 0.6639, 0.3351, 0.5702], ["Si", 0.8357, 0.6704, 0.5692], ["Si", 0.8287, 0.1687, 0.5684], ["C", 0.1648, 0.6628, 0.5544], ["C", 0.3341, 0.999, 0.5546], ["C", 0.1674, 0.1672, 0.5546], ["C", 0.3306, 0.4952, 0.5547], ["C", 0.5024, 0.8318, 0.5546], ["C", 0.4971, 0.3329, 0.5557], ["C", 0.6674, 0.6664, 0.5553], ["C", 0.8304, 0.9992, 0.5554], ["C", 0.6627, 0.1657, 0.5554], ["C", 0.8356, 0.5013, 0.5565], ["C", 0.0034, 0.8341, 0.5542], ["C", 0.9974, 0.3308, 0.5545], ["Si", 0.1653, 0.6656, 0.5149], ["Si", 0.3344, 0.0009, 0.516], ["Si", 0.1674, 0.1673, 0.515], ["Si", 0.3328, 0.4982, 0.5149], ["Si", 0.5013, 0.8338, 0.515], ["Si", 0.5003, 0.3332, 0.5166], ["Si", 0.6667, 0.6659, 0.5163], ["Si", 0.8321, 0.9997, 0.5152], ["Si", 0.6655, 0.1676, 0.5164], ["Si", 0.833, 0.4992, 0.5169], ["Si", 0.0009, 0.8332, 0.5149], ["Si", 0.9988, 0.3331, 0.5159], ["C", 0.1667, 0.5, 0.5025], ["C", 0.3333, 0.8333, 0.5025], ["C", 0.1667, 1.0, 0.5025], ["C", 0.3333, 0.3333, 0.5025], ["C", 0.5, 0.6667, 0.5025], ["C", 0.5, 0.1667, 0.5025], ["C", 0.6667, 0.5, 0.5025], ["C", 0.8333, 0.8333, 0.5025], ["C", 0.6667, 1.0, 0.5025], ["C", 0.8333, 0.3333, 0.5025], ["C", 0.0, 0.6667, 0.5025], ["C", 0.0, 0.1667, 0.5025], ["Si", 0.1667, 0.5, 0.4633], ["Si", 0.3333, 0.8333, 0.4633], ["Si", 0.1667, 1.0, 0.4633], ["Si", 0.3333, 0.3333, 0.4633], ["Si", 0.5, 0.6667, 0.4633], ["Si", 0.5, 0.1667, 0.4633], ["Si", 0.6667, 0.5, 0.4633], ["Si", 0.8333, 0.8333, 0.4633], ["Si", 0.6667, 1.0, 0.4633], ["Si", 0.8333, 0.3333, 0.4633], ["Si", 0.0, 0.6667, 0.4633], ["Si", 0.0, 0.1667, 0.4633], ["C", 0.1667, 0.6667, 0.4502], ["C", 0.3333, 0.0, 0.4502], ["C", 0.1667, 0.1667, 0.4502], ["C", 0.3333, 0.5, 0.4502], ["C", 0.5, 0.8333, 0.4502], ["C", 0.5, 0.3333, 0.4502], ["C", 0.6667, 0.6667, 0.4502], ["C", 0.8333, 0.0, 0.4502], ["C", 0.6667, 0.1667, 0.4502], ["C", 0.8333, 0.5, 0.4502], ["C", 0.0, 0.8333, 0.4502], ["C", 0.0, 0.3333, 0.4502], ["Si", 0.1667, 0.6667, 0.4111], ["Si", 0.3333, 0.0, 0.4111], ["Si", 0.1667, 0.1667, 0.4111], ["Si", 0.3333, 0.5, 0.4111], ["Si", 0.5, 0.8333, 0.4111], ["Si", 0.5, 0.3333, 0.4111], ["Si", 0.6667, 0.6667, 0.4111], ["Si", 0.8333, 0.0, 0.4111], ["Si", 0.6667, 0.1667, 0.4111], ["Si", 0.8333, 0.5, 0.4111], ["Si", 0.0, 0.8333, 0.4111], ["Si", 0.0, 0.3333, 0.4111], ["C", 1.0, 0.5, 0.3982], ["C", 0.1667, 0.8333, 0.3982], ["C", 0.0, 0.0, 0.3982], ["C", 0.1667, 0.3333, 0.3982], ["C", 0.3333, 0.6667, 0.3982], ["C", 0.3333, 0.1667, 0.3982], ["C", 0.5, 0.5, 0.3982], ["C", 0.6667, 0.8333, 0.3982], ["C", 0.5, 1.0, 0.3982], ["C", 0.6667, 0.3333, 0.3982], ["C", 0.8333, 0.6667, 0.3982], ["C", 0.8333, 0.1667, 0.3982], ["Si", 1.0, 0.5, 0.359], ["Si", 0.1667, 0.8333, 0.359], ["Si", 0.0, 0.0, 0.359], ["Si", 0.1667, 0.3333, 0.359], ["Si", 0.3333, 0.6667, 0.359], ["Si", 0.3333, 0.1667, 0.359], ["Si", 0.5, 0.5, 0.359], ["Si", 0.6667, 0.8333, 0.359], ["Si", 0.5, 1.0, 0.359], ["Si", 0.6667, 0.3333, 0.359], ["Si", 0.8333, 0.6667, 0.359], ["Si", 0.8333, 0.1667, 0.359], ["C", 0.1667, 0.6667, 0.3459], ["C", 0.3333, 0.0, 0.3459], ["C", 0.1667, 0.1667, 0.3459], ["C", 0.3333, 0.5, 0.3459], ["C", 0.5, 0.8333, 0.3459], ["C", 0.5, 0.3333, 0.3459], ["C", 0.6667, 0.6667, 0.3459], ["C", 0.8333, 0.0, 0.3459], ["C", 0.6667, 0.1667, 0.3459], ["C", 0.8333, 0.5, 0.3459], ["C", 0.0, 0.8333, 0.3459], ["C", 0.0, 0.3333, 0.3459], ["H", 0.1667, 0.6667, 0.3237], ["H", 0.3333, 0.0, 0.3237], ["H", 0.1667, 0.1667, 0.3237], ["H", 0.3333, 0.5, 0.3237], ["H", 0.5, 0.8333, 0.3237], ["H", 0.5, 0.3333, 0.3237], ["H", 0.6667, 0.6667, 0.3237], ["H", 0.8333, 0.0, 0.3237], ["H", 0.6667, 0.1667, 0.3237], ["H", 0.8333, 0.5, 0.3237], ["H", 0.0, 0.8333, 0.3237], ["H", 0.0, 0.3333, 0.3237], ["Si", 0.9974, 0.4999, 0.9996], ["Si", 0.1668, 0.8289, 0.9979], ["Si", 0.0007, 0.0016, 0.9995], ["Si", 0.1673, 0.3397, 0.9979], ["Si", 0.3368, 0.6713, 0.9991], ["Si", 0.332, 0.1672, 0.9969], ["Si", 0.4987, 0.5024, 0.9994], ["Si", 0.6716, 0.8364, 0.0001], ["Si", 0.4998, 0.9996, 0.0107], ["Si", 0.6629, 0.331, 0.9999], ["Si", 0.8322, 0.6667, 0.9998], ["Si", 0.8337, 0.1645, 0.9992], ["C", 0.1664, 0.6654, 0.0125], ["C", 0.3316, 0.9997, 0.0124], ["C", 0.168, 0.1695, 0.0115], ["C", 0.3342, 0.5032, 0.0127], ["C", 0.5042, 0.8347, 0.0141], ["C", 0.4977, 0.3328, 0.0118], ["C", 0.667, 0.668, 0.0129], ["C", 0.8349, 0.0011, 0.0134], ["C", 0.6681, 0.1679, 0.0135], ["C", 0.8301, 0.4988, 0.0129], ["C", 0.0014, 0.8332, 0.0118], ["C", 0.9977, 0.3331, 0.0122], ["Si", 0.1659, 0.6656, 0.0515], ["Si", 0.3312, 0.9999, 0.0526], ["Si", 0.1674, 0.1681, 0.051], ["Si", 0.3327, 0.5001, 0.0515], ["Si", 0.5008, 0.8321, 0.0533], ["Si", 0.499, 0.3336, 0.0513], ["Si", 0.6671, 0.667, 0.0519], ["Si", 0.8343, 0.0003, 0.052], ["Si", 0.6685, 0.1682, 0.0532], ["Si", 0.8325, 0.5002, 0.0519], ["Si", 0.0, 0.8327, 0.0513], ["Si", 0.0002, 0.3332, 0.0514], ["C", 0.1667, 0.5, 0.0651], ["C", 0.3333, 0.8333, 0.0651], ["C", 0.1667, 1.0, 0.0651], ["C", 0.3333, 0.3333, 0.0651], ["C", 0.5, 0.6667, 0.0651], ["C", 0.5, 0.1667, 0.0651], ["C", 0.6667, 0.5, 0.0651], ["C", 0.8333, 0.8333, 0.0651], ["C", 0.6667, 1.0, 0.0651], ["C", 0.8333, 0.3333, 0.0651], ["C", 0.0, 0.6667, 0.0651], ["C", 0.0, 0.1667, 0.0651], ["Si", 0.1667, 0.5, 0.1043], ["Si", 0.3333, 0.8333, 0.1043], ["Si", 0.1667, 1.0, 0.1043], ["Si", 0.3333, 0.3333, 0.1043], ["Si", 0.5, 0.6667, 0.1043], ["Si", 0.5, 0.1667, 0.1043], ["Si", 0.6667, 0.5, 0.1043], ["Si", 0.8333, 0.8333, 0.1043], ["Si", 0.6667, 1.0, 0.1043], ["Si", 0.8333, 0.3333, 0.1043], ["Si", 0.0, 0.6667, 0.1043], ["Si", 0.0, 0.1667, 0.1043], ["C", 0.1667, 0.6667, 0.1174], ["C", 0.3333, 0.0, 0.1174], ["C", 0.1667, 0.1667, 0.1174], ["C", 0.3333, 0.5, 0.1174], ["C", 0.5, 0.8333, 0.1174], ["C", 0.5, 0.3333, 0.1174], ["C", 0.6667, 0.6667, 0.1174], ["C", 0.8333, 0.0, 0.1174], ["C", 0.6667, 0.1667, 0.1174], ["C", 0.8333, 0.5, 0.1174], ["C", 0.0, 0.8333, 0.1174], ["C", 0.0, 0.3333, 0.1174], ["Si", 0.1667, 0.6667, 0.1564], ["Si", 0.3333, 0.0, 0.1564], ["Si", 0.1667, 0.1667, 0.1564], ["Si", 0.3333, 0.5, 0.1564], ["Si", 0.5, 0.8333, 0.1564], ["Si", 0.5, 0.3333, 0.1564], ["Si", 0.6667, 0.6667, 0.1564], ["Si", 0.8333, 0.0, 0.1564], ["Si", 0.6667, 0.1667, 0.1564], ["Si", 0.8333, 0.5, 0.1564], ["Si", 0.0, 0.8333, 0.1564], ["Si", 0.0, 0.3333, 0.1564], ["C", 1.0, 0.5, 0.1694], ["C", 0.1667, 0.8333, 0.1694], ["C", 0.0, 0.0, 0.1694], ["C", 0.1667, 0.3333, 0.1694], ["C", 0.3333, 0.6667, 0.1694], ["C", 0.3333, 0.1667, 0.1694], ["C", 0.5, 0.5, 0.1694], ["C", 0.6667, 0.8333, 0.1694], ["C", 0.5, 1.0, 0.1694], ["C", 0.6667, 0.3333, 0.1694], ["C", 0.8333, 0.6667, 0.1694], ["C", 0.8333, 0.1667, 0.1694], ["Si", 1.0, 0.5, 0.2086], ["Si", 0.1667, 0.8333, 0.2086], ["Si", 0.0, 0.0, 0.2086], ["Si", 0.1667, 0.3333, 0.2086], ["Si", 0.3333, 0.6667, 0.2086], ["Si", 0.3333, 0.1667, 0.2086], ["Si", 0.5, 0.5, 0.2086], ["Si", 0.6667, 0.8333, 0.2086], ["Si", 0.5, 1.0, 0.2086], ["Si", 0.6667, 0.3333, 0.2086], ["Si", 0.8333, 0.6667, 0.2086], ["Si", 0.8333, 0.1667, 0.2086], ["C", 0.1667, 0.6667, 0.2216], ["C", 0.3333, 0.0, 0.2216], ["C", 0.1667, 0.1667, 0.2216], ["C", 0.3333, 0.5, 0.2216], ["C", 0.5, 0.8333, 0.2216], ["C", 0.5, 0.3333, 0.2216], ["C", 0.6667, 0.6667, 0.2216], ["C", 0.8333, 0.0, 0.2216], ["C", 0.6667, 0.1667, 0.2216], ["C", 0.8333, 0.5, 0.2216], ["C", 0.0, 0.8333, 0.2216], ["C", 0.0, 0.3333, 0.2216], ["H", 0.1667, 0.6667, 0.2438], ["H", 0.3333, 0.0, 0.2438], ["H", 0.1667, 0.1667, 0.2438], ["H", 0.3333, 0.5, 0.2438], ["H", 0.5, 0.8333, 0.2438], ["H", 0.5, 0.3333, 0.2438], ["H", 0.6667, 0.6667, 0.2438], ["H", 0.8333, 0.0, 0.2438], ["H", 0.6667, 0.1667, 0.2438], ["H", 0.8333, 0.5, 0.2438], ["H", 0.0, 0.8333, 0.2438], ["H", 0.0, 0.3333, 0.2438], ["O", 0.3926, 0.721, 0.8566], ["Ba", 0.0955, 0.9222, 0.9265], ["O", 0.0024, 0.8057, 0.8455], ["O", 0.1573, 0.4017, 0.6594], ["O", 0.8232, 0.8031, 0.6602], ["O", 0.2177, 0.4484, 0.757], ["O", 0.9354, 0.0866, 0.6417], ["Hf", 0.9517, 0.3861, 0.8118], ["Ba", 0.1944, 0.6043, 0.9292], ["O", 0.5171, 0.7399, 0.6627], ["O", 0.6921, 0.0181, 0.9123], ["Ba", 0.4906, 0.0114, 0.9473], ["O", 0.8229, 0.3751, 0.8409], ["O", 0.5039, 0.6821, 0.9121], ["O", 0.204, 0.1978, 0.7297], ["Hf", 0.2417, 0.5003, 0.8479], ["Hf", 0.8522, 0.0214, 0.9377], ["O", 0.8619, 0.338, 0.6545], ["Ba", 0.5831, 0.1467, 0.6396], ["Hf", 0.7216, 0.8866, 0.6438], ["O", 0.6637, 0.5113, 0.9191], ["Hf", 0.9855, 0.2946, 0.6302], ["O", 0.3884, 0.8969, 0.9], ["O", 0.9091, 0.2029, 0.7878], ["Ba", 0.3897, 0.529, 0.702], ["Ba", 0.3499, 0.3367, 0.6372], ["O", 0.0621, 0.3069, 0.8375], ["Ba", 0.7231, 0.9111, 0.7634], ["O", 0.4838, 0.3493, 0.6918], ["Ba", 0.0762, 0.9336, 0.6301], ["Hf", 0.2045, 0.0389, 0.764], ["O", 0.8215, 0.8301, 0.9202], ["O", 0.8255, 0.1747, 0.6016], ["O", 0.8797, 0.4566, 0.7796], ["O", 0.1984, 0.4496, 0.8867], ["O", 0.1548, 0.3221, 0.6018], ["Hf", 0.2069, 0.8449, 0.6907], ["O", 0.6634, 0.3134, 0.9658], ["Ba", 0.9732, 0.0461, 0.6945], ["O", 0.0187, 0.4864, 0.6036], ["O", 0.6779, 0.8968, 0.8549], ["Ba", 0.3038, 0.3313, 0.9279], ["O", 0.9895, 0.9992, 0.966], ["Ba", 0.9767, 0.0374, 0.8253], ["Hf", 0.8064, 0.4825, 0.9433], ["O", 0.4933, 0.0616, 0.7083], ["O", 0.4979, 0.8346, 0.7972], ["O", 0.3335, 0.154, 0.9634], ["Hf", 0.0738, 0.2393, 0.7582], ["O", 0.1974, 0.9199, 0.7301], ["O", 0.021, 0.1329, 0.9143], ["O", 0.1361, 0.5768, 0.8226], ["O", 0.3664, 0.7089, 0.967], ["Hf", 0.5396, 0.8491, 0.8887], ["O", 0.3653, 0.8913, 0.6629], ["O", 0.6997, 0.0114, 0.6739], ["O", 0.4267, 0.1915, 0.7544], ["O", 0.4201, 0.5223, 0.8285], ["O", 0.8202, 0.655, 0.9652], ["O", 0.2007, 0.2, 0.7891], ["O", 0.9807, 0.5043, 0.966], ["Ba", 0.7982, 0.5471, 0.6412], ["O", 0.4894, 0.5151, 0.6024], ["O", 0.037, 0.6974, 0.6727], ["O", 0.5052, 0.5132, 0.9658], ["O", 0.2007, 0.8973, 0.7905], ["Ba", 0.2581, 0.8575, 0.8403], ["O", 0.2289, 0.05, 0.6796], ["Hf", 0.3729, 0.1654, 0.7109], ["Ba", 0.9263, 0.7057, 0.7948], ["O", 0.988, 0.9802, 0.7638], ["O", 0.8134, 0.146, 0.9658], ["Ba", 0.9112, 0.2671, 0.884], ["Ba", 0.3039, 0.6996, 0.6259], ["Hf", 0.5544, 0.7487, 0.8261], ["O", 0.1803, 0.8331, 0.9645], ["O", 0.658, 0.3423, 0.6033], ["Ba", 0.8056, 0.5816, 0.8696], ["O", 0.1704, 0.3596, 0.9649], ["O", 0.2739, 0.7111, 0.7066], ["O", 0.3117, 0.1477, 0.6025], ["O", 0.9142, 0.4961, 0.9092], ["Ba", 0.7065, 0.2334, 0.7515], ["Hf", 0.5104, 0.884, 0.6918], ["Ba", 0.4309, 0.4195, 0.7807], ["O", 0.6774, 0.8394, 0.9661], ["Ba", 0.2862, 0.7311, 0.7609], ["O", 0.1701, 0.8136, 0.6006], ["Ba", 0.0155, 0.4532, 0.6951], ["Hf", 0.6434, 0.6702, 0.9381], ["O", 0.4878, 0.9701, 0.6018], ["O", 0.9237, 0.208, 0.7296], ["O", 0.5477, 0.7934, 0.7253], ["O", 0.8575, 0.705, 0.6015], ["O", 0.7056, 0.7378, 0.8034], ["O", 0.6705, 0.8409, 0.6031]]}, "definitions": "The barrier for holes is the channel's valence edge less the insulator's, and that for electrons is the insulator's conduction edge less the channel's. By our own rule, the glass's valence edge passes over one filled level for every 20 anions, which in oxides usually puts it 0.2 to 0.7 eV under the highest, and with nitrogen can put it further. Its conduction edge passes over up to as many empty levels that are spread over fewer than ten atoms.", "run_times": ["r²SCAN and HSE06 on the channel's crystal (8 atoms): 8 s on 16 vCPUs (Intel Xeon).", "melt, quench and vibrations of the glass with PET-MAD, 6 runs (96 atoms): 1,616 to 1,726 s each on 4 vCPUs (AMD EPYC).", "r²SCAN relaxation of the glass in the DFT code, 6 runs (96 atoms): 256 to 1,363 s each on 16 vCPUs (AMD EPYC, Intel Xeon).", "levels of the glass in the DFT code, once with HSE06 and twice with dielectric-dependent PBE0, 6 runs (96 atoms): 517 to 951 s each on 16 vCPUs (AMD EPYC).", "melt and quench of the insulator on the channel with PET-MAD, 10 runs (264 atoms): 1,079 to 1,382 s each on 16 vCPUs (AMD EPYC).", "r²SCAN relaxation of the stack in the DFT code, 10 runs (360 atoms): 238 to 875 s each on 16 vCPUs (Intel Xeon)."]}